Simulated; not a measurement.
{"title": "Diffusion of Ti through NiAl, by Al vacancies", "series": ["Guests in NiAl, on the Al site", "Ti in intermetallic compounds, on a host atom's site"], "method": "Plane-wave PAW DFT in our DFT code, in a neutral periodic cell of the ideal crystal, of fixed size, at 0 K, with no zero-point energy or spin–orbit coupling. The learned potential PET-OMat-S 1.0 proposed starting structures, and gives none of the values. r²SCAN relaxed them with quicker settings: a 2×2×2 k-mesh, a smearing of 0.2 eV, coarser grids, larger cores for a host's late metals, and plane waves that fade out around 390 eV. r²SCAN's energies are single points at those structures, on a 6×6×6 mesh (interpolated from a coarser one) with that cutoff at 510 eV and a search for lower electronic and magnetic states, and are extrapolated from a smearing of 0.1 eV to none. PBEsol, RPBE and optB86b-vdW gave single points on the coarse mesh, with spin only where r²SCAN has moments and with those structures stretched to each one's own lattice, and take r²SCAN's correction for the mesh.", "search": "The potential found 10 forms and tried 56 paths between them. r²SCAN then made 17 relaxations, screened the saddles that could matter by single points, and made 3 climbing-image elastic bands, from bent starts. No saddle's vibrations were calculated. The search allows one vacancy, within 5.2 Å of the guest, and at most one host atom on a wrong site, so it leaves out clusters of vacancies. This is diffusion through the perfect lattice, while in a real film grain boundaries are often much faster.", "definitions": "The migration barrier is the highest saddle of the lowest path found on which the guest can travel without end, over the defect's lowest form. The pair has to travel as a whole, so the vacancy must also get round the guest, or leave it and come back. A binding energy is positive where the two attract. The activation energies are the highest saddle over the lone guest on its site, with and without the cost of making the vacancy, and hold at low temperature while few guests are paired. But where a vacancy costs less than the binding energy, most guests on these sites are paired in equilibrium, so the one with equilibrium vacancies counts from the pair, and equals the migration barrier. Clusters aren't allowed for. A guest that prefers another sort of site has to pay that difference too. A removed host atom goes to a reservoir at either of two limits. Each is where the host meets that pure element (face-centred cubic Ni; face-centred cubic Al) or, if that comes first, where the other element's vacancies cost nothing. Each method has its own limits, which are named as in r²SCAN. These are outer bounds, which ignore antisites, the host's other compounds and any that the guest would form. A relaxation volume is by how much the defect would swell a free crystal, and directions are on the conventional cell's three axes.", "known_errors": "Against measurements, the main method's activation energies with equilibrium vacancies, taken at a pure element's chemical potential or midway between the two and not at these records' narrower limits, were 51% off on average (2.25 eV, and at worst 101% too high, for Mo in MoSi₂) for 10 cases in TiC, ZrC, NbC, NiAl, MoSi₂, TiSi₂, CoSi₂ and TiN, and 9 were too high. That misses our mark for the values. The other functionals erred alike. The cell's size and the search's limits explain a part. The rest, which wasn't tested, is probably that real samples are off stoichiometry, and diffuse by clusters of defects or along boundaries. So diffusion in a real film may be many decades faster. The barrier wasn't checked apart from the other terms. In tests, a final mesh 1.6 times as dense moved 9 barriers by 0.01 eV on average (0.4% of their size, and 0.03 eV at most), and 21 vacancies' formation energies by 0.03 eV on average (1.4% of their size, and 0.13 eV at most). Cells of twice the size moved 14 barriers by 0.09 eV on average (3.0% of their size, and 0.39 eV at most), and 12 vacancies' formation energies by 0.07 eV on average (2.3% of their size, and 0.29 eV at most). VASP in our DFT code's place moved 7 barriers by 0.01 eV on average (0.3% of their size, and 0.02 eV at most), and 4 vacancies' formation energies by 0.01 eV on average (0.3% of their size, and 0.02 eV at most). The search can miss a lower path or form. Of 53 routes that a test searched again, twice as hard and with other potentials, 4 ended with a saddle or a resting form over 0.1 eV lower, and 2 with one that much higher, by up to 23% of the barrier. Binding energies are less sure in proportion. The denser mesh moved 7 of them by 0.03 eV on average (9% of their size, and 0.06 eV at most), and the larger cells moved 10 by 0.04 eV (10%, and 0.14 eV at most).", "doubts": ["Some of these results are doubtful; see the notes after them."], "host": {"name": "NiAl", "structure": "CsCl type", "space_group": "Pm-3m (221)", "r²SCAN lattice constants, Å": [2.864, 2.864, 2.864], "r²SCAN bulk modulus, GPa": 176, "supercell": "108 sites, at least 12.15 Å from their images", "formation energy, eV per atom": {"r²SCAN": -0.67, "PBEsol": -0.67, "RPBE": -0.64, "optB86b-vdW": -0.66}, "r²SCAN mean Bader charges, e": {"Ni": -1.94, "Al": 1.94}, "r²SCAN chemical potentials, in eV from the pure elements'": {"Ni-rich": {"Ni": 0.0, "Al": -1.34}, "Al-rich (where Ni vacancies cost nothing)": {"Ni": -1.06, "Al": -0.29}}}, "values": {"migration barrier, eV": {"r²SCAN": 2.08, "PBEsol": 2.01, "RPBE": 1.75, "optB86b-vdW": 1.83}, "vacancy's formation energy, eV": {"against pure Al": {"r²SCAN": 2.3, "PBEsol": 2.22, "RPBE": 2.08, "optB86b-vdW": 2.13}, "Ni-rich": {"r²SCAN": 0.96, "PBEsol": 0.88, "RPBE": 0.81, "optB86b-vdW": 0.82}, "Al-rich (where Ni vacancies cost nothing)": {"r²SCAN": 2.01, "PBEsol": 2.0, "RPBE": 1.86, "optB86b-vdW": 1.88}}, "activation energy with equilibrium vacancies, eV": {"Ni-rich": {"r²SCAN": 2.9, "PBEsol": 2.75, "RPBE": 2.43, "optB86b-vdW": 2.5}, "Al-rich (where Ni vacancies cost nothing)": {"r²SCAN": 3.96, "PBEsol": 3.86, "RPBE": 3.47, "optB86b-vdW": 3.57}}, "the lone vacancy": "It rebuilds itself, which gains 0.47 eV in r²SCAN with the quicker settings. Empty or shared site: Ni. An atom of Ni stands on a site of Al.", "binding energy of the lowest pair, eV": {"r²SCAN": 0.13, "PBEsol": 0.14, "RPBE": 0.13, "optB86b-vdW": 0.15}, "activation energy at a fixed concentration of vacancies, eV": {"r²SCAN": 1.95, "PBEsol": 1.87, "RPBE": 1.61, "optB86b-vdW": 1.69}, "the path's highest hop that moves the guest": {"in which": "the guest moves 2.66 Å", "its top over the lowest pair, eV": {"r²SCAN": 1.84, "PBEsol": 1.89, "RPBE": 1.63, "optB86b-vdW": 1.76}}, "directions": "That barrier is for travel in all three dimensions.", "agreement": "r²SCAN, PBEsol, RPBE and optB86b-vdW put the migration barrier from 1.75 to 2.08 eV, a spread of 16% of r²SCAN's value."}, "rates": {"about": "Each is log₁₀ of a rate in s⁻¹, as ν exp(−E/kT) with that functional's energy. ν is 5.9 THz, the frequency in a sine-shaped well of the limiting hop's r²SCAN height, length and mass. That leaves out the entropy and the number of equivalent hops, which can add two or more decades, and an error of 0.1 eV is 0.75 decades at 400 °C.", "one pair's passages over the highest saddle": {"100 °C": {"r²SCAN": -15.3, "PBEsol": -14.4, "RPBE": -10.8, "optB86b-vdW": -12.0}, "400 °C": {"r²SCAN": -2.8, "PBEsol": -2.3, "RPBE": -0.3, "optB86b-vdW": -1.0}, "800 °C": {"r²SCAN": 3.0, "PBEsol": 3.3, "RPBE": 4.6, "optB86b-vdW": 4.2}}}, "the lowest form, in r²SCAN": {"form": "The guest is on a site of Al, 0.15 Å from its centre. Empty or shared site: Ni (4.6 Å from the guest). An atom of Ni (2.7 Å from the guest) stands on a site of Al.", "guest's nearest atoms' distances, Å": {"Ni": [2.45, 2.46, 2.46, 2.46, 2.54, 2.54, 2.54, 2.54, 2.69], "Al": [2.89, 2.89, 2.9, 2.9, 2.99]}, "guest's Bader charge, e": 1.42, "guest's Bader volume, Å³": 9.1, "guest's moment, μB": 0.0, "relaxation volume, Å³": -3.2, "atoms around the guest (x y z from it, Å)": "Ni -1.51 -1.20 -1.50; Ni 1.48 -1.29 1.48; Ni -1.48 -1.29 1.49; Ni 1.49 -1.29 -1.47; Ni -1.43 1.54 -1.43; Ni -1.42 1.55 1.43; Ni 1.43 1.55 -1.42; Ni 1.42 1.55 1.43; Ni -0.05 -2.69 -0.05; Al 0.01 0.15 -2.89; Al -2.89 0.15 0.01; Al 0.00 0.15 2.89; Al 2.89 0.15 0.00; Al 0.00 2.99 0.00"}, "the highest saddle, in r²SCAN": {"on a hop in which": "an atom of Al moves 2.8 Å", "that atom's nearest atoms' distances, Å": {"Ni": [2.28, 2.28, 2.29, 2.29]}, "guest's nearest atoms' distances, Å": {"Ni": [2.45, 2.45, 2.48, 2.48, 2.52, 2.52, 2.54, 2.54], "Al": [2.82, 2.89, 2.93, 2.93, 2.94, 3.09]}, "guest's Bader charge, e": 1.41, "guest's Bader volume, Å³": 9.2, "guest's moment, μB": 0.0, "relaxation volume, Å³": 3.0, "atoms around the guest (x y z from it, Å)": "Ni -1.37 -1.43 1.43; Ni -1.37 1.43 1.43; Ni -1.18 -1.66 -1.41; Ni -1.19 1.66 -1.41; Ni 1.51 1.45 -1.40; Ni 1.51 -1.45 -1.40; Ni 1.51 1.41 1.47; Ni 1.51 -1.41 1.47; Al 0.03 0.00 -2.82; Al 0.06 0.00 2.89; Al 0.12 2.92 0.08; Al 0.12 -2.92 0.08; Al 2.94 0.00 0.03; Al -2.75 0.00 -1.42"}, "path": {"about": "Energies here are r²SCAN's with the quicker settings, over form A, which is the lowest with the final ones. These hops can be repeated without end, and each round advances the guest by 1.65 Å along [1 -1 -1] on average.", "forms": {"A": {"energy, eV": 0.0, "form": "The guest is on a site of Al, 0.15 Å from its centre. Empty or shared site: Ni (4.6 Å from the guest). An atom of Ni (2.7 Å from the guest) stands on a site of Al."}, "B": {"energy, eV": 0.63, "form": "The guest is on a site of Al, 0.1 Å from its centre. Empty site: Al (2.8 Å from the guest)."}, "C": {"energy, eV": 0.56, "form": "The guest is on a site of Al, 0.03 Å from its centre. Empty site: Al (4.0 Å from the guest)."}}, "hops": [{"from": "A", "to": "B", "in which": "an atom of Ni moves 2.41 Å", "top, eV": 1.14}, {"from": "B", "to": "C", "in which": "an atom of Al moves 2.8 Å", "top, eV": 2.07}, {"from": "C", "to": "B", "in which": "an atom of Al moves 2.8 Å", "top, eV": 2.07}, {"from": "B", "to": "B", "in which": "the guest moves 2.66 Å", "top, eV": 1.8}, {"from": "B", "to": "A", "in which": "an atom of Ni moves 2.41 Å", "top, eV": 1.14}]}, "notes_on_the_results": {"doubts": ["A host atom's hop limits the path, and atoms can take wrong sites well under its top. Cycles with two host atoms on wrong sites weren't tried, so the barrier is an upper bound."]}, "run_times": ["r²SCAN relaxation of the perfect supercell, in our DFT code (108 atoms): 32 s on 16 vCPUs (AMD EPYC).", "r²SCAN single points at the full cutoff, on the fine mesh with a search for lower electronic states, and on the coarse mesh, in our DFT code, 7 runs (107 to 108 atoms): 1,017 to 1,893 s each on 16 vCPUs (AMD EPYC, Intel Xeon).", "single points in PBEsol, RPBE, optB86b-vdW, in our DFT code, 4 runs (107 to 108 atoms): 93 to 631 s each on 8 vCPUs (AMD EPYC).", "relaxations of a reference crystal or molecule in each functional, in our DFT code, 8 runs (1 to 4 atoms): 4 to 18 s each on 8 vCPUs (AMD EPYC).", "a search for forms and paths with the learned potential PET-OMat-S 1.0, which only proposes structures (107 atoms): 532 s on 8 vCPUs (AMD EPYC).", "a stretch of the search for the lowest path, which is many r²SCAN relaxations and elastic bands, in our DFT code (107 atoms): 1,035 s on 16 vCPUs (AMD EPYC).", "a search for single sites' forms with the learned potential PET-OMat-S 1.0, which only proposes structures, 2 runs (107 to 108 atoms): 51 to 195 s each on 4 vCPUs (AMD EPYC, Intel Xeon).", "r²SCAN relaxations of one site, in our DFT code, 2 runs (107 to 108 atoms): 54 to 156 s each on 8 vCPUs (AMD EPYC)."]}